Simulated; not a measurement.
{"formula": "CaTe2O5", "space_group": "P2_1/c", "property": "the electronic and static permittivities, Born charges and optical vibrations at Γ", "method": {"name": "the dielectric response, starting from the crystal as relaxed in BLYP", "program": "our DFT code", "run_in": "BLYP", "as_run": ["Our DFT code calculated the response to a field and the vibrations at Γ by perturbation theory in BLYP, for the relaxed crystal."], "by_quantity": ["birefringence: BLYP, of the electrons alone, at long wavelengths; in size", "refractive index: BLYP, of the electrons alone, at long wavelengths"], "in_general": "Perturbation theory gives the electronic permittivity and, except in most magnets, the Born charges. Where it can't take the ground state's functional, another stands in. Harmonic vibrations give the ions' part. Against measurements, r²SCAN's electronic permittivity was typically 5% off (HSE06's 2%), at worst 31% high or 66% low, and the top frequency 3%. Across 120 crystals, r²SCAN's static permittivity was typically 4% off below 20, and 21% above. Our DFT code gives the electrons' response and force constants. A repeat uses VASP. Our own scripts take slopes where runs give only forces or Berry phases, impose symmetry and sum rules, find the modes, and apply Gonze and Lee's formulas."}, "notes": ["Our DFT code calculated the response to a field and the vibrations at Γ by perturbation theory in BLYP, for the relaxed crystal."], "structure": {"cell": {"a": 10.008, "b": 6.083, "c": 11.223, "beta": 112.43}, "sites": [["Ca", "4e", 0.0406, 0.1853, 0.1454], ["Te", "4e", 0.2419, 0.673, 0.2029], ["Te", "4e", 0.3506, 0.1351, 0.4837], ["O", "4e", 0.1131, 0.6472, 0.5733], ["O", "4e", 0.1151, 0.527, 0.2664], ["O", "4e", 0.221, 0.4984, 0.8314], ["O", "4e", 0.2176, 0.0915, 0.5862], ["O", "4e", 0.4591, 0.6137, 0.079]], "relaxed_in": "BLYP", "starting_structure": "a measured one from the Crystallography Open Database"}, "values": {"electronic_permittivity": 3.43, "static_permittivity": 12.4, "refractive_index": 1.853, "birefringence": 0.198, "lowest_optical_vibration_at_Γ_in_cm⁻¹": 47, "highest_vibration_at_Γ_without_the_longitudinal_shift_in_cm⁻¹": 733, "highest_vibration_at_Γ_with_the_longitudinal_shift_in_cm⁻¹": 733}, "notes_on_the_results": {"notes": ["Electronic permittivity ε∞, with the ions held: 3.14 along b, and from 3.28 to 3.88 in the plane of a and c, with a mean of 3.43. Well below the gap and above the vibrations, the mean gives a refractive index of 1.853, and the birefringence is 0.198.", "Born charges in e, as means over directions, with their range over an element's sites: Ca +2.68, Te +3.25 to +3.38, O −2.18 to −1.62.", "Static permittivity, with the ions free and the cell held: 10.1 along b, and from 8.46 to 18.7 in the plane of a and c, with a mean of 12.4. Of the 8.97 that the ions add to the mean, 0.89 comes from the vibration at 285 cm⁻¹ (kinetic energy 73% O and 22% Te), 0.87 from that at 50 cm⁻¹ (76% Te and 22% O) and 0.87 from that at 216 cm⁻¹ (78% Ca and 13% O). The lowest vibration that adds 0.1 or more is at 48 cm⁻¹ (83% Te and 14% O), and adds 0.47. The polar vibrations' mean frequency, weighted by what each adds and taken over inverse squares, is 93 cm⁻¹.", "Optical vibrations at Γ, without the longitudinal shift, run from 47 to 733 cm⁻¹, and number 93. The lowest one's kinetic energy is 68% Te and 22% O, and the highest one's 92% O. With the field that a long polar wave brings, the highest frequency in any direction is 733 cm⁻¹."]}, "run_times": {"this_calculation": ["Our DFT code, BLYP DFPT Γ-point phonons, permittivity and Born charges with their ground state (32 atoms, 16 k-points, 16-point k-mesh for the density and further k-points of its own for the field's response): 94 s on 16 vCPUs (Intel Xeon)."]}}